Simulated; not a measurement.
{"formula": "Mn2FeRu", "space_group": "F-43m", "property": "Bader charges", "method": {"name": "r²SCAN, with Bader's analysis of the density", "program": "our DFT code", "known_error": "In our tests on over 100 crystals, our DFT code's and VASP's mean charges of an element differed by 0.01 e in the median, and by about 0.3 e at most, in perchlorates, where our DFT code's match a calculation with all the electrons."}, "notes": ["Sites are numbered by element in the order of the structure's list, and are given only where an element's atoms differ by 0.05 e or more.", "A Bader charge is not an oxidation state: in a salt it's usually smaller, and in an alloy it also counts how the atoms share the space.", "Our own script averages the atoms' charges, and gives any maximum of the density on a bond between two like atoms of a non-metal or metalloid to those atoms.", "Electrons between the atoms, as in an electride, count as an atom's unless the density has a maximum there.", "The remaining notes are on the crystal's structure and ground state.", "r²SCAN puts the magnetic metals Cr, Fe and Co too low in energy beside many of their compounds, so one that has been made can seem unstable, most of all where that element is among its competing phases.", "r²SCAN can give a metal moments that are too large, or that the real one lacks, and can choose the wrong order.", "r²SCAN's large moments on Mn made several metals' volumes over 5% too large in our tests."], "caution": "The crystal's structure or ground state is in some doubt; see the notes after the results.", "values": {"mean_charges_e": {"Mn": 0.44, "Fe": 0.19, "Ru": -1.07}, "charges_of_unlike_sites_e": {"Mn1": 0.47, "Mn2": 0.41}, "mean_basin_volumes_Å3": {"Mn": 11.8, "Fe": 12.1, "Ru": 18.8}}, "structure": {"cell": {"a": 6.017}, "sites": [["Mn", "4a", 0, 0, 0], ["Mn", "4c", 0.25, 0.25, 0.25], ["Fe", "4b", 0.5, 0.5, 0.5], ["Ru", "4d", 0.75, 0.75, 0.75]], "relaxed_in": "r²SCAN", "starting_structure": "a calculated one from the Alexandria database"}, "ground_state": {"method": "r²SCAN", "program": "our DFT code", "energy_above_hull_meV_per_atom": 108, "magnetic_order": "antiferromagnetic"}, "notes_on_the_results": {"notes": ["The remaining notes are on the crystal's structure and ground state.", "The crystal's relaxation moved far from the starting structure.", "The crystal's relaxation began in space group I-4m2 with 4 atoms in the primitive cell, and ended within 0.03 Å of the higher symmetry of space group F-43m.", "In its magnetic order, a distortion strains the crystal by up to 1.8% and shifts atoms by up to 0.03 Å, which is averaged out in the structure that is given."]}, "run_times": {"this_property": ["Our DFT code, r²SCAN single point with Bader charges (8 atoms, 2,048 k-points, spin-polarised): 45 s on 16 vCPUs (AMD EPYC)."]}}